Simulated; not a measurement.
{"fragment": "CH3CH(CH3)NCH", "formula": "C4H8N", "face": "CoSi₂(111)", "about": "Part of a network of reactions for the thermal atomic layer deposition of CoSi2 on itself. The slab was cut from the crystal at rev-vdW-DF2's lattice (a = 5.349 Å), and is 10.7 Å thick, with its lowest 50% of atoms held and Si outermost. In rev-vdW-DF2 it had the lowest surface energy of 18 endings of 9 low-index faces that aren't polar, each in its smallest cell, at chemical potentials midway between those of the film's equilibria with its two neighbouring solids. In rev-vdW-DF2's tests of this slab with Cl, CO and an adatom, a finer k-mesh than the energies' moved an energy of adsorption by up to 0.02 eV (1.6%), a wider cell (where the site was the same) by 0.01 eV (1.2%), and more held layers by 0.09 eV (7.5%), where the percentages are of those energies' mean size.", "method": "Plane-wave PAW DFT. rev-vdW-DF2 made the structures and vibrations, from starts that learned potentials proposed, and r²SCAN+rVV10, optB88-vdW and RPBE are single points on those structures. optB88-vdW is close kin to rev-vdW-DF2, so their agreement shows little, and RPBE has no dispersion, so it binds large fragments too weakly. A star marks what is adsorbed. Each fragment is alone in its cell on a clean face, where a film that grows is crowded and rough. Energies are electronic, with no zero-point energy unless they say so. The slab is Co36Si72, with its lowest 54 atoms held, in a cell of 1.12 nm² by 27.5 Å, with a dipole correction. Its k-mesh is 2×2 shifted for structures and 3×3 shifted for energies, which are extrapolated from a Gaussian smearing of 0.2 eV. Each energy had a search for lower electronic states. rev-vdW-DF2's also tested for a magnet, and the other methods have spin only where it found one. Free molecules and solids were relaxed in rev-vdW-DF2 too, in cells and meshes of their own, and each method has one cutoff for them and the slab. Atoms count as bonded within 1.22 times the sum of their covalent radii plus 0.1 Å, and hollows of different stacking aren't told apart. Wavenumbers are with the slab held still, so by the reduced mass the stretch of a bond to one of its atoms is too low, by up to about half where that atom is much the lighter.", "search": "The learned potential PET-MAD relaxed 112 starts, which were made by docking it at random sites. It then tried 96 changes to the lowest. Another learned potential relaxed 144 more starts. DFT relaxed 5 of the proposed structures.", "known_errors": ["Against 9 binding energies of H, O and small molecules on Ru, Rh and Ir, derived from measurements, the mean absolute error was 0.33 eV (29% of the mean size) in rev-vdW-DF2, 0.49 (43%) in r²SCAN+rVV10, 0.33 (29%) in optB88-vdW and 0.29 (25%) in RPBE. In rev-vdW-DF2, all of them were too strong. RPBE's error is mostly that of NH₃ and two alkanes, which it binds too weakly or not at all. In rev-vdW-DF2, 7 differences between them of over 0.2 eV (0.61 on average) were 25% off, and 100% had the right sign. So rev-vdW-DF2 missed our pass mark (0.2 eV and 25%, with differences under 50% off and 85% right in sign). Trends between faces are barely tested. No measured case had a halogen, a precursor or a large ligand, or was on Mo or a compound.", "A random 75 early fragments were searched again, about three times as hard and from another seed. In rev-vdW-DF2 that found a state over 0.1 eV lower (3% of a mean formation energy) in 6 of them, by at most 0.8 eV. The larger ones among them had had about 50 to 65 starts on PET-MAD, where later ones have 112."], "formation_energy_eV": {"reaction": "4 CH4(g) + NH3(g) → CH3CH(CH3)NCH* + 5.5 H2(g)", "rev-vdW-DF2": 2.83, "r²SCAN+rVV10": 3.12, "optB88-vdW": 2.79, "RPBE": 4.35, "range": "1.56 eV, 48% of their mean size (0.33 eV without RPBE)", "signs": "agree"}, "in_rev-vdW-DF2": {"bonded": "C to 1 Co; N to 1 Si", "bonds_to_the_slab_Å": {"C1–Co(s)": [1.91], "N3–Si(s)": [1.83]}, "own_bonds_Å": {"C1–N3": 1.32, "N3–C4": 1.48, "C4–C6": 1.52, "C4–C10": 1.53}, "bader_charge_e": -0.66, "bader_charges_e": {"C1": 0.3, "N3": -1.42, "C4": 0.34, "C6": 0.02, "C10": 0.02}, "work_function_eV": {"clean": 5.15, "with_it": 4.25}, "d_band_centre_of_the_bonded_atoms_when_clean_eV": -1.26, "largest_move_of_a_slab_atom_Å": 0.14, "poses_and_their_eV_above_it_on_the_structures_mesh": [["C to 1 Co; N to 1 Si", 0.0], ["C to 1 Co; N to 1 Si", 0.04], ["C to 1 Co and 1 Si; N to 1 Co and 1 Si", 0.18]], "structure_Å": "C1 0.00 0.00 1.33; H2 -0.63 0.37 2.16; N3 1.11 -0.62 1.68; C4 1.61 -0.78 3.07; H5 0.71 -0.74 3.71; C6 2.30 -2.13 3.22; H7 1.62 -2.96 2.96; H8 3.18 -2.19 2.56; H9 2.64 -2.26 4.26; C10 2.54 0.39 3.41; H11 2.86 0.31 4.46; H12 3.43 0.37 2.77; H13 2.03 1.35 3.27; Co(s) -0.23 0.11 -0.56; Si(s) 1.78 -1.04 0.03"}, "run_times": ["a search for a fragment's poses with the learned potential PET-MAD (121 atoms): 995 s on 16 vCPUs (AMD EPYC).", "relaxations with a learned potential, and not DFT (121 atoms): 26 s on one shared H100.", "rev-vdW-DF2 relaxation of a slab, 6 runs (108 to 121 atoms): 32 to 372 s each on 16 vCPUs (AMD EPYC).", "rev-vdW-DF2 single point on a slab, with a search for lower electronic states, 3 runs (108 to 121 atoms): 19 to 245 s each on 16 vCPUs (AMD EPYC).", "r²SCAN+rVV10 single point on a slab, with a search for lower electronic states, 2 runs (108 to 121 atoms): 115 to 187 s each on 16 vCPUs (AMD EPYC).", "optB88-vdW single point on a slab, with a search for lower electronic states, 2 runs (108 to 121 atoms): 45 to 64 s each on 16 vCPUs (AMD EPYC).", "RPBE single point on a slab, with a search for lower electronic states, 2 runs (108 to 121 atoms): 34 to 65 s each on 16 vCPUs (AMD EPYC).", "rev-vdW-DF2 force constants of an adsorbate by finite differences in the DFT code, 3 runs (121 atoms): 452 to 453 s each on 16 vCPUs (AMD EPYC)."]}